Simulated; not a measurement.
{"formula": "Sr5P3F", "space_group": "P6_3/mcm", "property": "spin–orbit splittings at the band edges", "method": {"name": "r²SCAN with spin–orbit coupling", "program": "dft", "known_error": "In our tests on 11 semiconductors with no atom heavier than tellurium, r²SCAN's split-off energies were typically 5% under the measured ones (in Carrier and Wei, arXiv:cond-mat/0403409), while its gaps are usually too narrow, and its spin splittings have had only one test against measurement (Sakano et al., arXiv:1205.3005)."}, "notes": ["The bands, and so the gap, were made self-consistent with spin–orbit coupling, with no atom moved.", "The crystal has an inversion, which with time reversal keeps every level twofold, so no band's spins are split.", "The remaining notes are on the crystal's structure and ground state.", "The gap in r²SCAN+rVV10 is typically 20 to 30% too narrow, by our tests."], "values": {"r²SCAN_gap_without_the_coupling_eV": 1.2, "r²SCAN_gap_with_the_coupling_eV": 1.2, "valence_top_at": "Γ", "conduction_bottom_at": "Γ", "valence_spin_splitting_meV": 0, "valence_spin_splitting_coefficient_α_eV_Å": 0, "conduction_spin_splitting_meV": 0, "conduction_spin_splitting_coefficient_α_eV_Å": 0}, "structure": {"cell": {"a": 8.726, "c": 6.895}, "sites": [["Sr", "4d", "1/3", "2/3", 0], ["Sr", "6g", 0.2471, 0, 0.25], ["P", "6g", 0.6078, 0, 0.25], ["F", "2b", 0, 0, 0]], "relaxed_in": "r²SCAN+rVV10", "starting_structure": "a guess, made by putting other elements into another crystal's structure, and relaxing or resizing it with learned potentials"}, "ground_state": {"method": "r²SCAN+rVV10", "program": "dft", "energy_above_hull_meV_per_atom": 0, "magnetic_order": "none"}, "notes_on_the_results": {"notes": ["Without the coupling, neither edge is a threefold level that lies clear of the other bands, so no split-off energy is given."]}, "run_times": {"this_property": ["r²SCAN single point, 2 runs (18 atoms): 11 s (36 k-points) and 28 s (150 k-points) on 4 vCPUs.", "r²SCAN single point with band energies (18 atoms, 36 k-points, bands at 40 k-points): 12 s on 16 vCPUs (AMD EPYC).", "r²SCAN single point with band energies, 2 runs (18 atoms, 36 k-points): 16 s (bands at 11 k-points) and 21 s (bands at 8 k-points) on 4 vCPUs.", "r²SCAN+SOC single point with band energies (18 atoms, 36 k-points, with a search for the band edges over many further k-points): 20 s on 16 vCPUs (AMD EPYC).", "Together these used 14 vCPU-minutes."]}}